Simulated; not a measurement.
{"property": "hyperfine couplings of a paramagnetic defect, as ESR and ENDOR would see them", "host": "wurtzite GaN", "formula": "GaN", "defect": "Ca on a site of Ga next to S on a site of N", "symbol": "Ca_Ga–S_N", "charge": 1, "spin_S": "1/2", "method": "Every coupling is calculated by DFT, and not measured, in the plane-wave PAW program VASP 6.6.1 (a patched build), with the tensors as in Szász, Hornos, Marsman and Gali (Phys. Rev. B 88, 075202). Each is under its method's name: the screened hybrid HSE06; DD-PBE0, an unscreened hybrid with a share of 1/ε∞ = 0.184 of exact exchange (with ε∞ from r²SCAN in our DFT code); the meta-GGA r²SCAN; or the GGA PBEsol. With less exact exchange a trapped carrier tends to spread further. The cell has 156 sites, on r²SCAN's lattice from our DFT code, with the Γ point alone, a cutoff of 405 eV and the PAW files Ca_sv_GW, Ga_d_GW, N and S_GW. The starting structure and the spin came from an earlier search over sites, shapes and spins, in r²SCAN and HSE06 in our DFT code. HSE06 relaxed it at that spin, aiming at forces under 0.05 eV/Å. Each method was then made self-consistent at that one structure and spin, from HSE06's orbitals. To show the one k-point's error, which is probably smaller in the hybrids, PBEsol was also run on a 2×2×2 Monkhorst–Pack mesh. The contact term includes VASP's perturbative term for the core's polarisation at N, which VASP finds with a GGA's potential in every method. It leaves out the frozen core's polarisation at Ca, Ga and S. The calculation is scalar-relativistic, with no spin–orbit coupling, and so has no g shift and no orbital term. It has no vibrations either. Nuclear spins, moments and abundances are from EasySpin's table, after Stone (IAEA INDC(NDS)-0658 and 0650).", "lab_check": "For nuclei other than transition-metal guests' own, the method passed its check against 73 measured couplings of 45 centres: HSE06's median error in a coupling's size was 7%, with 65 within 30%. DD-PBE0's was 7%, r²SCAN's 10% and PBEsol's 19%. HSE06's median error in 16 measured quadrupole couplings' sizes was 8%, and 58 of 71 centres had the point group of their source's model. Signs weren't checked, and many of the measured values were read from abstracts or from others' tables. Another 8 measured centres have no finished calculation.", "known_error": "In tests in HSE06 on a few centres, the largest coupling of the atom with the most spin changed by up to 7% in a cell twice as large (5 centres, in SiC, AlN, Si₃N₄ and HfO₂), by up to 3% with a higher cutoff and finer grids (9 centres), and by under 1% when relaxed further (10). In the first two of those tests, weaker couplings changed by up to 11% and 6%. All of those were at the Γ point. For five more centres in smaller cells of InGaZnO₄, In₂O₃ and ZnO, three of them at a mean-value point, the higher cutoff and finer grids changed none by over 4%. In narrower gaps the spin reaches further, and the errors are larger: for Se⁺ in Si, in PBEsol, 512 sites on a mesh changed the nearest Si's coupling by about 20%, and a weaker one by over a factor of two. Each PAW file was tested on a few small radicals or free ions, against all-electron X2C in PySCF in the same functional, with the coupling's operator by our own code. Each isotope below has VASP's error in a for the worst test with s-like spin, and for the worst with pure p or d spin, whose a comes from polarisation alone, where there was such a test. Those errors are percentages of the all-electron HSE06 value, and a positive one lies on the side away from zero. With p or d spin, much of r²SCAN's and PBEsol's difference from HSE06 in a is this error in the core's treatment, so b and the atoms' spins compare the functionals more fairly. The field gradients weren't tested in that way. Quadrupole couplings of B, Zn, Ga, Ge and In may be somewhat off. Searching 61 defects again, with three times the random moves, found a lower state at 7 of their 183 stable charges (4%).", "definitions": "Couplings are for H = S·A·I, with the state's whole spin S, and include the sign of the isotope's magnetic moment. The isotropic part a is the contact term. The axial part b is half of the dipolar principal value of largest size, so an axial tensor has a + 2b along its axis and a − b across it. At g = 2, 28.0 MHz splits a line by 1 mT. Vzz is the electric field gradient's principal value of largest size, and η is |Vxx − Vyy|/|Vzz|. In the methods other than HSE06, b and Vzz are from the principal values whose axes lie nearest to HSE06's. An atom's spin is the net spin, in electrons, of all the space that is nearer to it than to any other atom, so a vacancy's is shared among its neighbours. The parts by angular momentum are those within its PAW sphere, which misses much of a diffuse orbital and can take in some of a neighbour's. Places are in Å from the defect's middle. They and the axes are in the Cartesian frame of the primitive cell below. A small v is a vacancy.", "structure_in_HSE06": {"in_words": "One Ca lies 0.61 Å from a 4-fold site of Ga, with 4 N at 2.18 to 2.53 Å and 1 S at 2.53 Å. One S lies on a 4-fold site of N, with 3 Ga at 2.23 to 2.24 Å and 1 Ca at 2.53 Å. Those two atoms are 2.53 Å apart.", "atoms_as_element_x_y_z_spin": ["Ca -0.03 -0.02 -1.26 0.04", "S 0.03 0.02 1.26 0.00", "N 1.89 -1.03 -1.40 0.02", "N 0.05 2.15 -1.40 0.02", "N -1.95 -1.11 -1.45 0.76", "Ga -1.79 -1.03 2.03 0.00", "Ga 0.04 2.13 2.02 0.00", "Ga 1.87 -1.02 2.01 0.00", "N 0.04 0.03 -3.79 0.01"]}, "spin_on_all_atoms_by_element": {"HSE06": {"Ca": 0.04, "Ga": -0.02, "N": 0.98, "S": 0.0}, "DD-PBE0": {"Ca": 0.04, "Ga": -0.02, "N": 0.97, "S": 0.0}, "r²SCAN": {"Ca": 0.04, "Ga": -0.02, "N": 0.98, "S": 0.01}, "PBEsol": {"Ca": 0.03, "Ga": 0.0, "N": 0.96, "S": 0.01}, "PBEsol on the mesh": {"Ca": 0.04, "Ga": 0.0, "N": 0.96, "S": 0.01}}, "isotopes": {"⁴³Ca": {"I": "7/2", "γ/2π_MHz/T": -2.869, "Q_barn": -0.0408, "natural_abundance_percent": 0.135, "tests_on_radicals": {"with s-like spin": {"all_electron_a_in_HSE06_MHz": -299, "VASP's_error_percent": {"HSE06": 2, "r²SCAN": 3, "PBEsol": 3}}, "VASP's_error_in_b_in_HSE06_percent": -3}}, "³³S": {"I": "3/2", "γ/2π_MHz/T": 3.272, "Q_barn": -0.0678, "natural_abundance_percent": 0.76, "tests_on_radicals": {"with s-like spin": {"all_electron_a_in_HSE06_MHz": 230, "VASP's_error_percent": {"HSE06": 1, "r²SCAN": -3, "PBEsol": 3}}, "with pure p spin": {"all_electron_a_in_HSE06_MHz": 34.3, "VASP's_error_percent": {"HSE06": -1, "r²SCAN": -18, "PBEsol": 18}}, "VASP's_error_in_b_in_HSE06_percent": 0}}, "¹⁴N": {"I": "1", "γ/2π_MHz/T": 3.078, "Q_barn": 0.02044, "natural_abundance_percent": 99.632, "tests_on_radicals": {"with s-like spin": {"all_electron_a_in_HSE06_MHz": 127, "VASP's_error_percent": {"HSE06": 2, "r²SCAN": 13, "PBEsol": 5}}, "with pure p spin": {"all_electron_a_in_HSE06_MHz": 26.2, "VASP's_error_percent": {"HSE06": 6, "r²SCAN": 67, "PBEsol": 22}}, "VASP's_error_in_b_in_HSE06_percent": 3}}, "⁶⁹Ga": {"I": "3/2", "γ/2π_MHz/T": 10.248, "Q_barn": 0.171, "natural_abundance_percent": 60.108, "tests_on_radicals": {"with s-like spin": {"all_electron_a_in_HSE06_MHz": 1783, "VASP's_error_percent": {"HSE06": -1, "r²SCAN": -3, "PBEsol": 0}}, "with pure p spin": {"all_electron_a_in_HSE06_MHz": -310, "VASP's_error_percent": {"HSE06": 22, "r²SCAN": 31, "PBEsol": 5}}, "VASP's_error_in_b_in_HSE06_percent": -2}}}, "about_the_shells": "No symmetry was imposed on the runs. The approximate point group has those of the crystal's operations that keep the nearby atoms within 0.07 Å (0.2 Å in a flexible network, if its bonds match), and the main spins and their couplings within 15%, in HSE06 or on a mesh if one was run. Spins and tensors are averaged over it, since the supercell and its k-point often have less symmetry than the defect. Where they split like nuclei by more than that, the group found is too low. A shell is the nuclei of one element that lie about as far from the defect's middle and whose principal values match within about 5% of the largest, by symmetry or by chance. Its values are their mean, and its place, neighbours and axis are those of one of them. Only the defect's own atoms, those with the most spin and the most strongly coupled are given, and none that lies nearly as close to the defect's image in the next cell. The values are for one frozen structure, whose spin can be gathered on fewer atoms than ESR finds. A real centre that hops or tunnels between like distortions shows their average, and one on another of the host's sites may differ.", "approximate_point_group": "Cs", "shells": [{"nucleus": "⁴³Ca", "count": 1, "role": "the defect's own", "place_Å": "-0.03 -0.02 -1.26", "from_the_nearest_atom_with_the_most_spin_Å": 2.22, "neighbours": "4 N at 2.18 to 2.53 Å and 1 S at 2.53 Å", "spin_on_each_atom": {"HSE06": 0.04, "DD-PBE0": 0.039, "r²SCAN": 0.036, "PBEsol": 0.033, "PBEsol on the mesh": 0.035}, "spin_in_its_sphere_in_HSE06": {"s": 0.003, "p": 0.013, "d": 0.025}, "isotropic_a_MHz": {"HSE06": -12.1, "DD-PBE0": -6.26, "r²SCAN": -2.74, "PBEsol": 4.19, "PBEsol on the mesh": 5.09}, "axial_b_MHz": {"HSE06": -7.85, "DD-PBE0": -7.87, "r²SCAN": -7.6, "PBEsol": -6.2, "PBEsol on the mesh": -7.06}, "principal_values_in_HSE06_MHz": [-27.8, -4.38, -4.11], "axis_of_b_in_HSE06": "0.87 0.50 0.03", "quadrupole_coupling_eQVzz/h_MHz": {"HSE06": 3.64, "DD-PBE0": 3.6, "r²SCAN": 3.23, "PBEsol": 2.97, "PBEsol on the mesh": 3.18}, "η_in_HSE06": 0.16}, {"nucleus": "³³S", "count": 1, "role": "the defect's own", "place_Å": "0.03 0.02 1.26", "from_the_nearest_atom_with_the_most_spin_Å": 3.55, "neighbours": "3 Ga at 2.23 to 2.24 Å and 1 Ca at 2.53 Å", "spin_on_each_atom": {"HSE06": 0.004, "DD-PBE0": 0.004, "r²SCAN": 0.005, "PBEsol": 0.008, "PBEsol on the mesh": 0.006}, "spin_in_its_sphere_in_HSE06": {"p": 0.003}, "isotropic_a_MHz": {"HSE06": -0.17, "DD-PBE0": -0.44, "r²SCAN": -0.23, "PBEsol": -0.25, "PBEsol on the mesh": -0.49}, "axial_b_MHz": {"HSE06": 0.61, "DD-PBE0": 0.67, "r²SCAN": 0.74, "PBEsol": 1.06, "PBEsol on the mesh": 0.68}, "principal_values_in_HSE06_MHz": [1.05, -0.78, -0.78], "axis_of_b_in_HSE06": "0.71 0.41 0.58", "quadrupole_coupling_eQVzz/h_MHz": {"HSE06": 10.8, "DD-PBE0": 11.0, "r²SCAN": 11.1, "PBEsol": 11.5, "PBEsol on the mesh": 11.4}, "η_in_HSE06": 0.13}, {"nucleus": "¹⁴N", "count": 1, "role": "the one with the most spin in HSE06", "place_Å": "-1.95 -1.11 -1.45", "neighbours": "3 Ga at 1.95 to 2.02 Å and 1 Ca at 2.22 Å", "spin_on_each_atom": {"HSE06": 0.764, "DD-PBE0": 0.715, "r²SCAN": 0.638, "PBEsol": 0.427, "PBEsol on the mesh": 0.459}, "spin_in_its_sphere_in_HSE06": {"s": 0.02, "p": 0.506}, "isotropic_a_MHz": {"HSE06": 29.4, "DD-PBE0": 26.1, "r²SCAN": 44.0, "PBEsol": 14.2, "PBEsol on the mesh": 14.9}, "core's_part_of_a_in_HSE06_MHz": -36.8, "axial_b_MHz": {"HSE06": 36.1, "DD-PBE0": 34.0, "r²SCAN": 30.9, "PBEsol": 19.9, "PBEsol on the mesh": 21.4}, "principal_values_in_HSE06_MHz": [102, -6.81, -6.6], "axis_of_b_in_HSE06": "0.83 0.48 0.30", "quadrupole_coupling_eQVzz/h_MHz": {"HSE06": 3.82, "DD-PBE0": 3.38, "r²SCAN": 2.57, "PBEsol": 0.57, "PBEsol on the mesh": 0.87}, "η_in_HSE06": 0.06}, {"nucleus": "⁶⁹Ga", "count": 2, "place_Å": "-1.59 -2.85 -0.64", "from_the_nearest_atom_with_the_most_spin_Å": 1.95, "neighbours": "4 N at 1.92 to 1.95 Å", "spin_on_each_atom": {"HSE06": -0.008, "DD-PBE0": -0.007, "r²SCAN": -0.008, "PBEsol": -0.002, "PBEsol on the mesh": -0.002}, "spin_in_its_sphere_in_HSE06": {"s": -0.006, "p": -0.012, "d": 0.008}, "isotropic_a_MHz": {"HSE06": -97.7, "DD-PBE0": -92.5, "r²SCAN": -90.7, "PBEsol": -58.8, "PBEsol on the mesh": -61.4}, "axial_b_MHz": {"HSE06": 1.16, "DD-PBE0": 1.53, "r²SCAN": 1.9, "PBEsol": 2.24, "PBEsol on the mesh": 2.32}, "principal_values_in_HSE06_MHz": [-99.9, -97.8, -95.3], "quadrupole_coupling_eQVzz/h_MHz": {"HSE06": 19.7, "DD-PBE0": 18.7, "r²SCAN": 16.5, "PBEsol": 13.0, "PBEsol on the mesh": 13.5}, "η_in_HSE06": 0.47}, {"nucleus": "⁶⁹Ga", "count": 1, "place_Å": "-1.64 -0.94 -3.44", "from_the_nearest_atom_with_the_most_spin_Å": 2.02, "neighbours": "4 N at 1.90 to 2.02 Å", "spin_on_each_atom": {"HSE06": -0.005, "DD-PBE0": -0.005, "r²SCAN": -0.006, "PBEsol": -0.001, "PBEsol on the mesh": -0.002}, "spin_in_its_sphere_in_HSE06": {"s": -0.004, "p": -0.01, "d": 0.007}, "isotropic_a_MHz": {"HSE06": -64.0, "DD-PBE0": -61.6, "r²SCAN": -63.0, "PBEsol": -43.0, "PBEsol on the mesh": -43.7}, "axial_b_MHz": {"HSE06": -2.16, "DD-PBE0": -2.04, "r²SCAN": -2.26, "PBEsol": -1.97, "PBEsol on the mesh": -1.91}, "principal_values_in_HSE06_MHz": [-68.3, -63.2, -60.5], "axis_of_b_in_HSE06": "0.39 0.23 0.89", "quadrupole_coupling_eQVzz/h_MHz": {"HSE06": 33.4, "DD-PBE0": 32.0, "r²SCAN": 29.4, "PBEsol": 24.4, "PBEsol on the mesh": 25.2}, "η_in_HSE06": 0.66}, {"nucleus": "⁶⁹Ga", "count": 1, "place_Å": "-4.76 -2.74 -0.66", "from_the_nearest_atom_with_the_most_spin_Å": 3.34, "neighbours": "4 N at 1.93 to 1.95 Å", "spin_on_each_atom": {"HSE06": -0.002, "DD-PBE0": -0.002, "r²SCAN": -0.002, "PBEsol": -0.001, "PBEsol on the mesh": -0.001}, "spin_in_its_sphere_in_HSE06": {"s": -0.001, "p": -0.001}, "isotropic_a_MHz": {"HSE06": -10.2, "DD-PBE0": -11.1, "r²SCAN": -14.2, "PBEsol": -13.5, "PBEsol on the mesh": -13.5}, "axial_b_MHz": {"HSE06": 0.54, "DD-PBE0": 0.53, "r²SCAN": 0.56, "PBEsol": 0.52, "PBEsol on the mesh": 0.48}, "principal_values_in_HSE06_MHz": [-11.0, -10.5, -9.16], "axis_of_b_in_HSE06": "0.84 0.48 -0.26", "quadrupole_coupling_eQVzz/h_MHz": {"HSE06": -4.09, "DD-PBE0": -4.0, "r²SCAN": -3.65, "PBEsol": -2.85, "PBEsol on the mesh": -3.1}, "η_in_HSE06": 0.46}, {"nucleus": "¹⁴N", "count": 2, "place_Å": "-3.18 -3.69 -1.31", "from_the_nearest_atom_with_the_most_spin_Å": 2.86, "neighbours": "4 Ga at 1.92 to 1.96 Å", "spin_on_each_atom": {"HSE06": 0.059, "DD-PBE0": 0.064, "r²SCAN": 0.066, "PBEsol": 0.061, "PBEsol on the mesh": 0.062}, "spin_in_its_sphere_in_HSE06": {"s": 0.002, "p": 0.044}, "isotropic_a_MHz": {"HSE06": 4.25, "DD-PBE0": 3.62, "r²SCAN": 5.04, "PBEsol": 2.33, "PBEsol on the mesh": 2.49}, "core's_part_of_a_in_HSE06_MHz": -3.3, "axial_b_MHz": {"HSE06": 3.36, "DD-PBE0": 3.59, "r²SCAN": 3.69, "PBEsol": 3.25, "PBEsol on the mesh": 3.3}, "principal_values_in_HSE06_MHz": [11.0, 0.9, 0.88], "axis_of_b_in_HSE06": "0.57 0.82 0.03", "quadrupole_coupling_eQVzz/h_MHz": {"HSE06": 0.2, "DD-PBE0": 0.23, "r²SCAN": 0.24, "PBEsol": 0.24, "PBEsol on the mesh": 0.23}, "η_in_HSE06": 0.68}, {"nucleus": "⁶⁹Ga", "count": 2, "place_Å": "-3.15 -5.52 -0.66", "from_the_nearest_atom_with_the_most_spin_Å": 4.64, "neighbours": "4 N at 1.93 to 1.95 Å", "spin_on_each_atom": {"HSE06": 0.004, "DD-PBE0": 0.004, "r²SCAN": 0.004, "PBEsol": 0.003, "PBEsol on the mesh": 0.004}, "spin_in_its_sphere_in_HSE06": {"p": 0.004, "d": 0.002}, "isotropic_a_MHz": {"HSE06": -5.17, "DD-PBE0": -7.01, "r²SCAN": -10.8, "PBEsol": -8.26, "PBEsol on the mesh": -6.72}, "axial_b_MHz": {"HSE06": 3.12, "DD-PBE0": 3.33, "r²SCAN": 3.27, "PBEsol": 2.86, "PBEsol on the mesh": 3.07}, "principal_values_in_HSE06_MHz": [-8.39, -8.2, 1.08], "axis_of_b_in_HSE06": "-0.03 0.95 -0.31", "quadrupole_coupling_eQVzz/h_MHz": {"HSE06": -5.19, "DD-PBE0": -5.12, "r²SCAN": -4.77, "PBEsol": -3.98, "PBEsol on the mesh": -4.2}, "η_in_HSE06": 0.53}], "agreement_between_methods": {"about": "Each is against HSE06. The overlap is 1 − Σ|s − s′|/Σ(|s| + |s′|) over all atoms, and is 1 where their spins are the same. The counts and the mean are over the shells above that have a principal value of 5 MHz or more in HSE06, and the mean is of the changes' sizes, in the principal value whose axis lies nearest to that of HSE06's largest.", "DD-PBE0": {"overlap_of_the_atoms'_spins": 0.95, "shells_with_the_same_sign_of_a": "7 of 7", "same_strongest_shell": false, "mean_change_in_the_largest_principal_value_percent": 10}, "r²SCAN": {"overlap_of_the_atoms'_spins": 0.87, "shells_with_the_same_sign_of_a": "7 of 7", "same_strongest_shell": true, "mean_change_in_the_largest_principal_value_percent": 24}, "PBEsol": {"overlap_of_the_atoms'_spins": 0.67, "shells_with_the_same_sign_of_a": "6 of 7", "same_strongest_shell": false, "mean_change_in_the_largest_principal_value_percent": 39}}, "host_crystal": {"space_group": "P6_3mc", "primitive_cell_Å": ["3.1839 0.0000 0.0000", "-1.5920 2.7574 0.0000", "0.0000 0.0000 5.1846"], "supercell_matrix": [[3, -1, 1], [-2, -3, 2], [1, -2, -2]], "nearest_image_Å": 12.6}, "run_times": ["a rough start in PBEsol or PBEsol+U, an HSE06 relaxation, and the couplings in HSE06 and then in the three other methods, and in PBEsol on a mesh, in VASP (156 atoms): 7,225 s on 32 vCPUs (AMD EPYC)."]}